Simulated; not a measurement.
{"formula": "Rb2Tl2CdBr6", "space_group": "C2/m", "property": "band gap", "method": {"name": "HSE06, without phonons or spin–orbit coupling, but for the values that name the coupling", "program": "dft", "known_error": "In our tests on 150 semiconductors to which it gave 1 to 4 eV, HSE06 missed the measured gap by 0.3 eV on average, and was up to about 1 eV too narrow in ionic ones."}, "notes": ["HSE06's band edges were sought on its k-mesh, at points where the ground state's bands lie at or near their edges, and where its own levels pointed to a narrower gap. So a place that symmetry doesn't fix is usually taken from those bands, and is only rough.", "The change that spin–orbit coupling makes to the gap is from HSE06 made self-consistent with it.", "In our tests on five halides of Tl or Pb, HSE06's gap with the coupling was 0.4 to 1.0 eV narrower than the measured one.", "Coordinates of k are in the reciprocal axes of the conventional cell."], "values": {"band_gap_eV": 3.76, "gap_type": "indirect, but nearly direct", "valence_top_at": "near k = (0.59, 0, 0.01)", "conduction_bottom_at": "zone-boundary point k = (0, 0, 0.5)", "least_direct_gap_eV": 3.78, "least_direct_gap_at": "near k = (0.57, 0, −0.02)", "band_gap_with_spin_orbit_eV": 3.62, "gap_type_with_spin_orbit": "direct, or nearly so", "least_direct_gap_with_spin_orbit_eV": 3.62}, "structure": {"cell": {"a": 8.452, "b": 13.449, "c": 7.582, "beta": 110.38}, "sites": [["Rb", "4g", 0, 0.3431, 0], ["Tl", "4h", 0, 0.1848, 0.5], ["Cd", "2a", 0, 0, 0], ["Br", "4i", 0.1867, 0, 0.7584], ["Br", "8j", 0.2175, 0.1443, 0.2269]], "relaxed_in": "r²SCAN+rVV10", "starting_structure": "a calculated one from the Alexandria database"}, "ground_state": {"method": "r²SCAN+rVV10", "program": "dft", "energy_above_hull_meV_per_atom": 62, "band_gap_eV": 3.26, "band_gap_with_spin_orbit_eV": 3.11, "magnetic_order": "none"}, "run_times": {"this_property": ["HSE06 single point with band energies, 2 runs (11 atoms): 24 s (12 k-points, bands at 4 k-points) and 28 s (18 k-points, bands at 7 k-points) on 16 vCPUs (Intel Xeon).", "HSE06+SOC single point with band energies (11 atoms, 12 k-points, bands at 4 k-points): 1.9 min on 16 vCPUs (Intel Xeon).", "Together these used 44 vCPU-minutes."]}}